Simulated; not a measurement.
{"formula": "PtSe", "space_group": "P4_2/mmc", "property": "dielectric response", "method": {"name": "r²SCAN perturbation theory, at 0 K", "program": "dft"}, "notes": ["The indices and the reflectance, at normal incidence, hold well below the gap and above the vibrations, and the polarisability is by Clausius and Mossotti's relation. A single permittivity is a mean over directions, and the single index and the reflectance follow from the mean electronic permittivity. The principal indices are listed lowest first, and the birefringence is their spread.", "Tensors have x along a and y in the plane of a and b, and a Born tensor is that of the atom at its site's listed position, with a row for each direction of the field.", "The listed frequencies are harmonic, at Γ and transverse, with each degenerate set given once. Stability away from Γ wasn't calculated.", "The remaining notes are on the crystal's structure and ground state.", "The ground state's two gaps alone don't show whether spin–orbit coupling has inverted the bands."], "caution": "Some of these results are doubtful; see the notes after them.", "values": {"static_permittivity": 16.1, "electronic_permittivity": 14.2, "ionic_permittivity": 1.85, "refractive_index": 3.77, "principal_refractive_indices": [3.442, 3.442, 4.358], "birefringence": 0.915, "reflectance_below_the_gap": 0.337, "electronic_polarisability_Å3_per_formula_unit": 8.43, "static_permittivity_tensor": [[14.5, 0, 0], [0, 14.5, 0], [0, 0, 19.2]], "electronic_permittivity_tensor": [[11.9, 0, 0], [0, 11.9, 0], [0, 0, 19.0]], "born_charges_e": [{"site": "Pt", "mean": -0.9, "tensor": [[-2.46, 0, 0], [0, 0.68, 0], [0, 0, -0.93]]}, {"site": "Se", "mean": 0.9, "tensor": [[0.89, 0, 0], [0, 0.89, 0], [0, 0, 0.93]]}], "infrared_active_frequencies_cm-1": [93, 271, 271], "permittivity_that_each_adds": [1.7, 0.08, 0.08], "other_optical_frequencies_cm-1": [157, 192, 286], "highest_polar_longitudinal_frequency_cm-1": 272}, "structure": {"cell": {"a": 3.669, "c": 6.432}, "sites": [["Pt", "2c", 0, 0.5, 0], ["Se", "2e", 0, 0, 0.25]], "relaxed_in": "r²SCAN", "starting_structure": "a calculated one, made by putting other elements into a structure from the Materials Project or the Crystallography Open Database and relaxing it with the learned potential PET-OMat"}, "ground_state": {"method": "r²SCAN", "program": "dft", "energy_above_hull_meV_per_atom": 17, "magnetic_order": "none"}, "notes_on_the_results": {"notes": ["The k-mesh may be coarse for the vibrations. It wasn't refined further, since a small error in their forces would change the static permittivity by under 4%.", "The least direct gap is only 0.35 eV in r²SCAN, whose gaps are usually too narrow, so the electronic permittivity and the figures that follow from it may be too large. In our tests r²SCAN's ε∞ was 7% above measurement in GaAs, but 29% in Cu₂O, whose band edge has d states.", "Of the 1.85 that the ions add to the mean permittivity, 1.70 comes from the vibration at 93 cm⁻¹ (kinetic energy 95% Pt). The polar vibrations' mean frequency, weighted by what each adds and taken over inverse squares, is 97 cm⁻¹.", "The lowest optical vibration's kinetic energy is 95% Pt, and the highest one's 100% Se.", "Spin–orbit coupling may invert the bands, and these values, which leave it out, could then be far off.", "With so narrow a gap the electronic permittivity can be far off.", "The structure's symmetry forbids piezoelectricity.", "The remaining notes are on the crystal's structure and ground state.", "In r²SCAN, a gap as narrow as this crystal's is often half the real one, or less."], "on_the_method": {"known_error": "In our tests against measurements, in r²SCAN, electronic permittivities over 5, in transition metals' compounds, were typically 16% too high (12 crystals), and static ones under 20 in those compounds were 13% off (10, mostly measured at room temperature)."}}, "run_times": {"this_property": ["r²SCAN DFPT Γ-point phonons, permittivity and Born charges with their ground state (4 atoms, 392 k-points, further k-points of its own for the field's response): 27 s on 16 vCPUs (AMD EPYC)."]}}